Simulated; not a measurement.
{"formula": "MgIn2Sn", "space_group": "P4mm", "property": "surface energy and work function", "of": {"face": "(1 0 0)", "terminations": ["MgIn, with InSn at 1.64 Å beneath it as cut", "InSn, with MgIn at 1.64 Å beneath it as cut"]}, "method": {"name": "r²SCAN on a slab", "program": "dft", "known_error": "In our r²SCAN tests, work functions were 0.2 eV too low on average and up to 0.7 (37 faces of 16 crystals), and five elements' mean surface energies within 21% of measurement; compounds' are untested."}, "notes": ["The surface stress is rough: in our test on one face of a metal, it went from 0.8 to 1.9 N/m with the mesh and the thickness.", "The cut breaks 13.1 In–In (3.28 to 3.39 Å), 6.6 In–Sn (3.46 Å), 6.6 Mg–In (3.15 Å), 6.6 Mg–Sn (3.15 Å), 3.3 Mg–Mg (3.28 Å) and 3.3 Sn–Sn (3.28 Å) bonds per nm², for the two new faces together.", "The slab's two sides differ, so its energy and stress are their means, and any pair of numbers is in the order of the terminations.", "The slab is bare and stoichiometric. A learned potential (PET-OMat) chose its cut and starting positions, from which r²SCAN relaxed it, with its middle held. A reconstruction may have been missed, and no other thickness was tried.", "The values leave out spin–orbit coupling.", "The remaining notes are on the crystal's structure and ground state.", "r²SCAN puts grey tin, the reference for Sn, about 0.1 eV per atom too far below white tin, the metal (against the real difference in Mehl et al., arXiv:2010.07168). So a metal's formation energy can be about 0.1 eV too high for each Sn atom, as our fit to measured intermetallics also finds, with a wide scatter. That changes its energy above the hull only where elemental Sn is a competing phase."], "caution": "Some of these results are doubtful; see the notes after them.", "values": {"mean_surface_energy_J_per_m2": 0.49, "work_function_eV": [3.68, 4.09], "mean_tensile_surface_stress_averaged_over_directions_N_per_m": 0.5, "outer_atoms_move_out_from_slab_middle_A": [{"Mg": -0.18, "In": -0.19}, {"In": -0.15, "Sn": -0.17}]}, "structure": {"cell": {"a": 3.281, "c": 9.302}, "sites": [["Mg", "1a", 0, 0, 0], ["In", "1a", 0, 0, 0.5047], ["In", "1b", 0.5, 0.5, 0.7701], ["Sn", "1b", 0.5, 0.5, 0.2285]], "relaxed_in": "r²SCAN", "starting_structure": "a calculated one from the Alexandria database", "slab": {"atoms": 20, "thickness_A": 16.4, "surface_cell": {"a": 3.28, "b": 9.3, "gamma": 90.0}}}, "ground_state": {"method": "r²SCAN", "program": "dft", "energy_above_hull_meV_per_atom": 90, "magnetic_order": "none"}, "notes_on_the_results": {"notes": ["Another cut of this face, which the learned potential puts about as low or lower, wasn't calculated to the end or failed a check."]}, "run_times": {"this_property": ["The learned potential PET-OMat, first guess at the structure, which DFT may not use (4 atoms): 10 s on 4 vCPUs (AMD EPYC).", "The learned potential PET-OMat, screening and relaxations of candidate slabs, 3 runs (at most 112 atoms): from 46 s (1 face) to 3.8 min (14 faces) on 16 vCPUs, summing to 5.5 min.", "r²SCAN relaxation in a fixed cell, 2 runs (8 atoms, 121 k-points, cell with vacuum, 4 steps): 14 to 15 s each on 4 vCPUs (Intel Xeon).", "r²SCAN relaxation in a fixed cell, 4 runs (cell with vacuum): from 47 s (20 atoms, 44 k-points, 4 steps) to 3.0 min (40 atoms, 22 k-points, 8 steps) on 16 vCPUs (Intel Xeon), summing to 6.2 min.", "r²SCAN single point, 6 runs: from 18 s (4 atoms, 2,023 k-points) to 68 s (8 atoms, 1,020 k-points) on 4 vCPUs (Intel Xeon), summing to 4.0 min.", "r²SCAN single point, 4 runs (cell with vacuum): from 29 s (20 atoms, 102 k-points) to 52 s (40 atoms, 51 k-points) on 16 vCPUs (AMD EPYC), summing to 2.8 min.", "Together these used 4.2 vCPU-hours.", "These runs were for 6 cuts of its faces together."]}}